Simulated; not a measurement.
{"formula": "Rb2CdNp2Se6", "space_group": "C2/m", "property": "magnetic ground state among collinear orders", "method": {"name": "r²SCAN+rVV10", "program": "dft", "known_error": "On compounds of Ce, Yb and the actinides in our tests, it told rightly whether a magnet has a net moment or is an antiferromagnet in 29 of 41, and gave moments to 30 of 43 that have no magnetic order."}, "notes": ["The moments are spins alone, and a site's is that within a sphere whose radius is about 0.4 of its atom's shortest bond.", "A label such as Se1 counts that element's sites, in the structure's order.", "The values with spin–orbit coupling rest on a further run, with no atom moved and the spins started along c. All the others leave it out. A small change in an actinide's spin doesn't show that the coupling matters little.", "A partly filled 5f shell has several states in r²SCAN, and a calculation can end in one that is up to 0.1 eV per atom above the lowest, with another gap and another ranking of the magnetic orders.", "The moments on neptunium are the spins alone, without the orbital moment, which opposes the spin and is usually as large or larger. The real moments on neptunium, and their order, may be quite different, or they may vanish.", "r²SCAN puts the filled 5f levels of neptunium too high and the empty ones too low, so the real gap may be much wider than r²SCAN's."], "caution": "Some of these results are doubtful; see the notes after them.", "structure": {"cell": {"a": 7.19, "b": 12.37, "c": 8.349, "beta": 105.65}, "sites": [["Rb", "4g", 0, 0.162, 0], ["Cd", "2c", 0, 0, 0.5], ["Np", "4h", 0, 0.3333, 0.5], ["Se", "4i", 0.2721, 0, 0.3092], ["Se", "8j", 0.2337, 0.1711, 0.6945]], "relaxed_in": "r²SCAN+rVV10", "starting_structure": "a calculated one from the Alexandria database"}, "values": {"magnetic_order": "antiferromagnetic", "kind_of_order_is_decided_in_this_method": true, "net_moment_μB_per_formula_unit": 0.0, "site_moments_μB": {"Np": [3.02, -3.02], "Se1": [0.06, -0.06]}, "with_spin_orbit": {"sizes_of_spin_moments_μB": {"Np": 2.84}}, "without_it_on_the_same_k_points": {"sizes_of_spin_moments_μB": {"Np": 3.02}}}, "ground_state": {"method": "r²SCAN+rVV10", "program": "dft", "energy_above_hull_meV_per_atom": 51}, "notes_on_the_results": {"notes": ["By their coarse meshes of k-points, the list's energies can be several meV off.", "Spins are parallel out to 4.13 Å, and opposed in all of the Np–Np pairs at 4.14 Å.", "This is the lowest state found from 13 collinear starts. The list's distances and energies, per Np, are from rougher runs with fewer k-points, on the structure relaxed from parallel spins. With the two compared states relaxed and with the full k-points, this state lies 13.2 meV per Np below parallel spins. The list leaves out further states, from +4.7 up. In the list, the states at 0 and 0.0 are metals."]}}